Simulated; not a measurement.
{"formula": "RbCrP2Se5S2", "space_group": "C2", "property": "refractive index and optical absorption", "method": {"name": "r²SCAN+rVV10 by independent particles, moved to HSE06's gap, without excitons, local fields, phonons or spin–orbit coupling", "program": "dft", "known_error": "We have no test on magnets, and in our tests on 54 other crystals with direct gaps over 1.2 eV, it missed the refractive index measured below the gap by 3% on average."}, "notes": ["In a magnet one shift for all transitions is crude, and those within an ion's own shell, which colour many such crystals, are missing.", "HSE06 can open a false gap in a magnetic chalcogenide, pnictide or intermetallic compound of V, Cr, Fe, Co or Ni that is really a metal, or make a real gap far too wide: in one of our tests three times the measured one.", "The onsets share the error of HSE06's gap. In our tests on 44 magnetic insulators of 3d metals, HSE06 missed the measured gap, mostly an edge of absorption, by 0.7 eV on average, and was usually too wide.", "The remaining notes are on the crystal's structure and ground state.", "Without a U, the gap in r²SCAN+rVV10 of a compound with moments on an open d shell can be several times too narrow.", "r²SCAN+rVV10 can choose the wrong magnetic order, or give one to a crystal that really has none."], "caution": "The crystal's structure or ground state is in some doubt; see the notes after the results.", "structure": {"cell": {"a": 8.9, "b": 9.87, "c": 6.728, "beta": 99.9}, "sites": [["Rb", "2a", 0, 0, 0], ["Cr", "2b", 0, 0.5171, 0.5], ["P", "4c", 0.2073, 0.1645, 0.5777], ["Se", "2b", 0, 0.0229, 0.5], ["Se", "4c", 0.1505, 0.343, 0.7402], ["Se", "4c", 0.1836, 0.6933, 0.6862], ["S", "4c", 0.1503, 0.5409, 0.2364]], "relaxed_in": "r²SCAN+rVV10", "starting_structure": "a calculated one from the Open Quantum Materials Database"}, "values": {"refractive_index_at_long_wavelengths": 2.45, "electronic_permittivity": 5.98, "refractive_index_at_589_nm": 2.66, "refractive_index_at_589_nm_by_polarisation": {"perpendicular to the ab plane": 2.44, "along b": 2.77, "along a": 2.77}, "birefringence_at_long_wavelengths": 0.225, "birefringence_at_589_nm": 0.334, "abbe_number": null, "onset_of_direct_absorption_at_1_per_μm_eV": 2.7, "onset_above_band_gap_eV": 0.0, "onset_of_direct_absorption_at_10_per_μm_eV": 2.94, "direct_absorption_at_589_nm_per_μm": 0, "efficiency_of_an_ideal_solar_cell_0.5_μm_thick_by_direct_absorption_percent": 8.7}, "ground_state": {"method": "r²SCAN+rVV10", "program": "dft", "energy_above_hull_meV_per_atom": 1, "magnetic_order": "antiferromagnetic"}, "notes_on_the_results": {"notes": ["Every transition is moved up by 0.73 eV, which makes the least direct gap 2.70 eV, as in HSE06. That is also its band gap.", "The transition across r²SCAN+rVV10's least direct gap is weak: its Kane energy 2|p|²/m is 0.13 eV, as a mean over polarisations. The first transition at that point whose mean Kane energy is 1 eV or more lies 0.95 eV higher.", "Some polarisation reaches 1 per μm at 2.70 eV, and at 2.83 eV all of them do, a spread of 0.12 eV. The first polarisation lies along b and the last at 17° from c, 90° apart.", "Up to 10 eV, the mean ε₂, smoothed by 0.1 eV, has peaks of 6.3 at 4.6 eV and 5.8 at 8.0 eV.", "The mean index rises by 0.2583 from 656 to 486 nm, for an Abbe number of 6.4, which doesn't count, since the crystal absorbs at or near those wavelengths.", "Sunlight (AM1.5G) offers 4.0 mA/cm² above the band gap of 2.70 eV, of which a film 500 nm thick on a mirror, with no reflection at its front, absorbs 3.9. With only the radiative loss of a perfect absorber with that gap, a film's efficiency would be 8.7%.", "The remaining notes are on the crystal's structure and ground state.", "The crystal's relaxation moved far from the starting structure."]}, "run_times": {"this_property": ["HSE06 single point with band energies (22 atoms, 12 k-points, bands at 7 k-points, spin-polarised): 90 s on 16 vCPUs (Intel Xeon).", "r²SCAN+rVV10 single point with independent-particle optics (22 atoms, 72 k-points, 36-point k-mesh for the optics, 240 bands, k·p interpolation between the k-points, spin-polarised): 2.5 min on 16 vCPUs (Intel Xeon).", "r²SCAN+rVV10 single point with independent-particle optics (22 atoms, 72 k-points, 1 k-point for the optics, 50 empty bands, spin-polarised): 2.4 min on 16 vCPUs (Intel Xeon).", "Together these used 1.7 vCPU-hours."]}}